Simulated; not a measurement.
{"formula": "Ac6ZnSi2S14", "space_group": "P3", "property": "orbital make-up of the electronic states", "method": {"name": "r²SCAN+rVV10, with Löwdin's projections of the states", "program": "our DFT code", "known_error": "In our tests on 61 crystals, our DFT code and VASP agreed within 0.05 eV on a centre and 1 point on a share nine times in ten, but another choice of orbitals often changes a share by 10 to 60% of itself, and typically moves a centre by 0.1 eV, or by 0.3 for an early metal's d and 0.7 for a metal's p."}, "notes": ["Our DFT code projects the states on free atoms' orbitals, made orthogonal by Löwdin's method, and our own script averages over energy, so counts and shares are approximate.", "A shell's centre is the mean energy of the middle 80% of its filled states, over all its element's atoms, and its marks are the means around their 10% and 90% points. Its count includes its share of the bonds, so a formally empty shell has one too.", "In our tests against measurement (in arXiv:1505.05245 and arXiv:2007.11150), r²SCAN put the d states of Zn and Cd 1.6 to 3.2 eV too high.", "Energies are from the valence-band top, and states are counted down to −12 eV, or −17 for Zn 3d, Ac 6d, Si 3p and S 3p. A shell may have gaps between its marks, so its centre is a mean and needn't be a level. Weight in a distant band can pull a mark far out, and the centre too.", "The shares of the highest filled and the lowest empty state are means over any states that are degenerate with them. Those within 0.3 eV can differ, since a flatter band nearby can outweigh that state.", "The rest of the states lies in shells that aren't named, such as most elements' outer s, or in no orbital, as between the atoms. Most metals' empty p shells aren't projected on, so their neighbours' counts and shares take in part of that weight.", "The d shell of Ac is wide enough to take in part of the neighbours' states, so its weight in the filled states can be too high.", "The f shell of Ac is empty in the free atom, so its count is mixed in from other states, and its weight in the filled states depends much on the projection.", "r²SCAN puts the empty f levels of Ac too low, so their share of the lowest empty states can be too high.", "The values leave out spin–orbit coupling.", "The remaining notes are on the crystal's structure and ground state.", "The gap in r²SCAN+rVV10 is typically 20 to 30% too narrow, by our tests."], "caution": "The crystal's structure or ground state is in some doubt; see the notes after the results.", "structure": {"cell": {"a": 10.683, "c": 5.884}, "sites": [["Zn", "1a", 0, 0, -0.2044], ["Ac", "3d", 0.1171, 0.3476, 0.2783], ["Ac", "3d", 0.3671, 0.246, 0.7703], ["Si", "1b", "1/3", "2/3", 0.6972], ["Si", "1c", "2/3", "1/3", 0.1858], ["S", "1b", "1/3", "2/3", 0.054], ["S", "1c", "2/3", "1/3", 0.5442], ["S", "3d", 0.0784, 0.2399, 0.7832], ["S", "3d", 0.122, 0.591, 0.5602], ["S", "3d", 0.2585, 0.1743, 0.2836], ["S", "3d", 0.524, 0.1224, 0.0529]], "relaxed_in": "r²SCAN+rVV10", "starting_structure": "a guess, made by putting other elements into another crystal's structure, and relaxing or resizing it with learned potentials"}, "values": {"filled_shells": {"Zn 3d": {"electrons_per_atom": 10.0, "centre_eV": -6.59, "lower_mark_eV": -6.7, "upper_mark_eV": -6.3}, "Ac 6d": {"electrons_per_atom": 1.8, "centre_eV": null, "lower_mark_eV": null, "upper_mark_eV": -0.9}, "Ac 5f": {"electrons_per_atom": 0.5, "centre_eV": -2.32, "lower_mark_eV": -9.3, "upper_mark_eV": -0.4}, "Si 3p": {"electrons_per_atom": 2.2, "centre_eV": null, "lower_mark_eV": null, "upper_mark_eV": -3.1}, "S 3p": {"electrons_per_atom": 4.7, "centre_eV": -1.98, "lower_mark_eV": -4.6, "upper_mark_eV": -0.5}}, "shares_within_0.3_eV_of_the_valence_band_top_percent": {"S 3p": 88, "Ac 6d": 5, "Ac 5f": 5, "the rest": 3}, "shares_within_0.3_eV_of_the_conduction_band_bottom_percent": {"Ac 6d": 76, "Ac 5f": 6, "S 3p": 5, "Si 3p": 3, "the rest": 11}, "shares_of_the_highest_filled_state_percent": {"S 3p": 89, "Ac 6d": 5, "Ac 5f": 3, "the rest": 2}, "shares_of_the_lowest_empty_state_percent": {"Ac 6d": 78, "Ac 5f": 5, "Si 3p": 3, "S 3p": 3, "the rest": 11}}, "ground_state": {"method": "r²SCAN+rVV10", "program": "our DFT code", "energy_above_hull_meV_per_atom": 0, "magnetic_order": "none"}, "notes_on_the_results": {"notes": ["Part of Ac 6d lies far down, among the s bands, which pull its lower mark down to −12.3 eV, and can pull its centre too, which comes out at −3.79 eV, so neither is given as a value.", "Part of Si 3p lies far down, among the s bands, which pull its lower mark down to −12.6 eV, and can pull its centre too, which comes out at −6.64 eV, so neither is given as a value.", "The remaining notes are on the crystal's structure and ground state.", "The crystal's relaxation moved far from the starting structure."]}, "run_times": {"this_property": ["Our DFT code, r²SCAN+rVV10 single point with density of states (23 atoms, 45 k-points, 360-point k-mesh for the density of states): 2.4 min on 16 vCPUs (Intel Xeon)."]}}